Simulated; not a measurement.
{"formula": "CoRh2Ga8", "space_group": "C2/m", "property": "optical response and colour of a metal", "method": {"name": "r²SCAN", "program": "dft", "known_error": "In our tests on 21 metals, its reflectance near 633 nm missed the measured one by 4 percentage points in the median, but by 19 to 28 in copper, TiN and AuAl₂, and in an earlier test by 38 in VN."}, "notes": ["The spectrum is that of independent particles, without local fields or spin–orbit coupling. The free electrons' damping isn't calculated, but taken as 0.1 eV. The transitions between bands are smeared by 0.1 eV, and their lifetimes, which would smooth peaks and dips, are left out.", "A reflectance is a flat surface's at normal incidence, and the colour is that of its mirror reflection in daylight. They and ε are means over polarisations. The film is free-standing and has that mean ε, and the sunlight is AM1.5G. The sphere is far smaller than the wavelength, and a value for a range is a mean over photon energy. The dip is the lowest clear local minimum from 390 to 750 nm, and its place is only rough.", "The lowest plasmon is taken as the first energy at which ε₁ rises through zero with an ε₂ under 2, or under 5 if that zero is sharp. The strongest peak of energy loss can lie far higher. Over 8 eV ε₁ often grazes zero, so the plasmon can be many eV wide, and another zero could have counted. Its energy hasn't been tested against measurement.", "The remaining notes are on the crystal's structure and ground state.", "r²SCAN puts the magnetic metals Cr, Fe and Co too low in energy beside many of their compounds, so one that has been made can seem unstable, most of all where that element is among its competing phases."], "values": {"unscreened_plasma_energy_of_free_electrons_eV": 4.44, "least_unscreened_plasma_energy_over_polarisations_eV": 3.46, "polarisation_of_plasmon_and_onset": "in the direction in which the crystal conducts best", "lowest_plasmon_eV": 15.33, "interband_onset_eV": null, "reflectance_percent": {"450 nm": 50, "550 nm": 50, "633 nm": 49, "650 nm": 49}, "permittivity_at_633_nm": {"ε1": 8.0, "ε2": 19}, "dip_in_reflectance": {"wavelength_nm": 630, "reflectance_percent": 49}, "interband_ε2": {"0.5 eV": 50, "0.75 eV": 38, "1 eV": 28, "1.25 eV": 20, "1.5 eV": 16, "2 eV": 19, "3 eV": 18, "5 eV": 12}, "colour_CIELAB": {"L*": 76, "a*": 0, "b*": -1, "C*": 1}, "sunlight_absorbed_by_an_opaque_piece_percent": 45, "daylight_through_a_10_nm_film_percent": 22, "width_of_hyperbolic_range_eV": 0.0, "absorption_of_a_small_sphere_in_water_um2_per_um3": {"400 to 700 nm": 11, "700 to 1350 nm": 6.0}, "mean_interband_ε2_from_800_to_2500_nm": 29}, "structure": {"cell": {"a": 16.568, "b": 3.964, "c": 5.211, "beta": 104.59}, "sites": [["Co", "2a", 0, 0, 0], ["Rh", "4i", 0.308, 0, 0.3814], ["Ga", "4i", 0.1022, 0, 0.7591], ["Ga", "4i", 0.139, 0, 0.2946], ["Ga", "4i", 0.2777, 0, 0.8679], ["Ga", "4i", 0.4737, 0, 0.7197]], "relaxed_in": "r²SCAN", "starting_structure": "a calculated one from the Alexandria database"}, "ground_state": {"method": "r²SCAN", "program": "dft", "energy_above_hull_meV_per_atom": 75, "magnetic_order": "none"}, "notes_on_the_results": {"notes": ["The free electrons' plasma energy is 4.44 eV (5.5 along b, 4.1 nearly perpendicular to the ab plane and 3.5 at 7° from a). The plasmon is given for light polarised in the direction in which the crystal conducts best. That polarisation's ε₁ first rises through zero at 1.85 eV, but with an ε₂ of 15 that is too damped to count as a plasmon. The lowest zero that is sharp, or has little loss, is the plasmon at 15.33 eV.", "For light polarised in the direction in which the crystal conducts best, the ε₂ of the transitions between bands is already over 1 at 0.3 eV, the lowest energy that is looked at, so no onset is given. A clear window, in which it stays under 1 just above the plasmon, is looked for only where the plasmon lies under 5 eV.", "At 633 nm, depending on the polarisation, the reflectance runs from 46 to 52%, a contrast of 6 points.", "The absorption of a small sphere of it in water has no strong, clear peak between 0.5 and 5 eV, but rises to 43 μm² per μm³ by 5 eV. The sphere's plasmon needs ε₁ near −3.5 and a small ε₂.", "From 1.08 eV to 1.84 eV, ε₁ is negative for one polarisation and positive for another, and that is the widest of several such stretches. But to count as hyperbolic it has to be larger in size than ε₂ in both, and no such range is 0.05 eV wide. Within that stretch it comes nearest at 1.42 eV, where ε is −9.2 + 16i along b and 9.4 + 17i at 22° from a."]}, "run_times": {"this_property": ["r²SCAN single point with independent-particle optics (11 atoms, 405 k-points, 145 bands, k·p interpolation between the k-points): 72 s on 16 vCPUs (Intel Xeon)."]}}